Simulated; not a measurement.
{"property": "binding energies and charge levels of a defect pair", "host": "monoclinic HfO₂", "formula": "HfO2", "space_group": "P2_1/c", "defect": "Y on a site of Hf next to an interstitial Li", "symbol": "Y_Hf–Li_i", "method": "The defects' values and the gaps are calculated by DFT, and not measured. The main ones are the hybrid HSE06's, with PBE0's and r²SCAN's beside them where those were obtained. The program is the DFT code, a plane-wave PAW code, at 420 eV, with one mean-value k-point in each supercell. In every functional the cell is held at r²SCAN's lattice, and the host's sites and the distances between them are r²SCAN's. At each charge r²SCAN relaxed many starts in the small cell (sites, bonds made or broken, spins and random moves), and the best of those in the main cell. HSE06 then relaxed the best few at the charges that might be stable, with further starts where a carrier might settle on one atom. PBE0, whose gap is wider, relaxed HSE06's lowest states again. Charged cells have Kumagai and Oba's correction (Phys. Rev. B 89, 195205), by our own code, with the static permittivity. Band edges are the perfect crystal's in the same functional, a hybrid's from a coarse mesh plus r²SCAN's change to a fine one, and they aren't shifted to the measured gap. As a check of the size, r²SCAN's lowest structures were relaxed again in the large cell. There is no spin–orbit coupling, dispersion term or vibrational energy. Each run's spin is collinear and fixed. Open shells with no net spin were tried only on dangling bonds in a covalent crystal, or where some moments had turned over by themselves. Holes on separate anions were mostly tried only with parallel spins, so their net spin is undecided.", "known_error": "Against 60 measured levels of pairs, most of them in Si and none a deep one in an oxide, this method's HSE06 missed by 0.09 eV on average and by at most 0.42, so close levels or spins may be in the wrong order, and 14 of the 60 came out metastable or at or beyond a band's edge. Against 18 measured binding energies HSE06 missed by 0.21 eV on average and by at most 0.74, nearly always binding too strongly. Other functionals' values weren't checked against measurements. Levels in wide-gap oxides and nitrides are probably less sure, since they move with the share of exact exchange. The large cell moved about 95% of r²SCAN's levels and bindings by 0.09 eV or less, though it tends to move a layered host's further. Searching 61 defects again, with three times the random moves, found a lower state in HSE06 for 5 of them, by 0.2 to 0.5 eV, and at 7 of 183 stable charges.", "definitions": "The two parts are nearest neighbours of their kinds of site, and an interstitial lies beside its partner or on an atom beside it. A binding energy is the separate parts' energy less the pair's, so it's positive where they attract. At a fixed charge the parts share it in the cheapest way that their counted states allow, which may leave a hole (h⁺) or an electron (e⁻) to the crystal. At a given Fermi level each has its own stable charge, and electrons come and go at that level. A neutral defect is the lowest of its neutral state and its charged ones with their carriers given to the crystal, at the band's edge or self-trapped. Each charge has the lowest sites, shape and spin that were found for it, so a level may join states on unlike sites. Levels are thermodynamic. Stable charges, structures and unlabelled values are HSE06's. A level at or just beyond an edge is of a localised state, and may lie inside the real gap, above all where HSE06's is too narrow. Another functional's values are for the same charges, from its own valence band, and may lie outside its own gap. They're left out where no such state was obtained in it, or its lowest isn't counted. A state isn't counted if a carrier has over 30% of its weight spread on the far half of the atoms, so shallow, hydrogen-like levels are missing, and such a donor or acceptor shows as charged across the gap. Nor is one in which the host breaks down at an extreme charge, by joining its anions with more holes than the parts bring or by further atoms leaving their sites, though most that have a milder charge's shape do count, as do most pairs with v_O at +2. Such states weren't searched in full. A state's energy is its cell's less the perfect cell's, with its electrons exchanged at the valence band's top and no reservoir for its atoms. Its nearest atoms are in Å from its middle. An atom's moment is the spin in its share of the cell, which can be a neighbour's dangling bond's. A small v is a vacancy.", "notes_with_values_in_HSE06_unless_they_name_another_method": ["Some of these results are doubtful; see the notes after them."], "band_gap_eV": {"HSE06": 5.69, "PBE0": 6.45, "r2SCAN": 4.59}, "binding_energies": {"at_fixed_charge": [{"reaction": "Y_Hf(0) + Li_i(+1) → Y_Hf–Li_i(+1)", "binding_eV": {"HSE06": 0.12, "PBE0": 0.12}}, {"reaction": "Y_Hf(-1) + Li_i(+1) → Y_Hf–Li_i(0)", "binding_eV": {"HSE06": 0.3, "PBE0": 0.3, "r2SCAN": 0.3, "r2SCAN_in_the_large_cell": 0.32}}, {"reaction": "Y_Hf(-1) + Li_i(-1) → Y_Hf–Li_i(-2)", "binding_eV": {"HSE06": -0.07, "PBE0": -0.07, "r2SCAN": -0.07, "r2SCAN_in_the_large_cell": -0.05}}], "by_fermi_level_in_HSE06": [{"fermi_level": "the host's own trapped hole's", "reaction": "Y_Hf(+1) + Li_i(+1) + e⁻ → Y_Hf–Li_i(+1)", "binding_eV": {"HSE06": -0.03}}, {"fermi_level": "mid-gap", "reaction": "Y_Hf(-1) + Li_i(+1) → Y_Hf–Li_i(0)", "binding_eV": {"HSE06": 0.3}}, {"fermi_level": "the conduction band's bottom", "reaction": "Y_Hf(-1) + Li_i(-1) → Y_Hf–Li_i(-2)", "binding_eV": {"HSE06": -0.07}}], "between_neutral_defects_in_HSE06": {"binding_eV": {"HSE06": 5.26}, "with_their_carriers_in_the_crystal": []}}, "stable_charges_in_HSE06": [1, 0, -2], "charge_transition_levels": [{"transition": "(+1/0)", "above_valence_band_eV": {"HSE06": 0.28, "PBE0": 0.67}, "below_conduction_band_in_HSE06_eV": 5.4}, {"transition": "(0/-2)", "above_valence_band_eV": {"HSE06": 5.61, "PBE0": 6.01, "r2SCAN": 4.79, "r2SCAN_in_the_large_cell": 4.79}, "below_conduction_band_in_HSE06_eV": 0.08}], "levels_of_metastable_charges_between": [{"transition": "(0/-1)", "above_valence_band_eV": {"HSE06": 5.61, "PBE0": 6.01, "r2SCAN": 4.76, "r2SCAN_in_the_large_cell": 4.79}, "below_conduction_band_in_HSE06_eV": 0.08}, {"transition": "(-1/-2)", "above_valence_band_eV": {"HSE06": 5.6, "PBE0": 6.01, "r2SCAN": 4.83, "r2SCAN_in_the_large_cell": 4.79}, "below_conduction_band_in_HSE06_eV": 0.08}], "parts_alone": {"Y_Hf": {"stable_charges_in_HSE06": [1, 0, -1], "charge_transition_levels": [{"transition": "(+1/0)", "above_valence_band_eV": {"HSE06": 0.25, "PBE0": 0.63}, "below_conduction_band_in_HSE06_eV": 5.44}, {"transition": "(0/-1)", "above_valence_band_eV": {"HSE06": 0.47, "PBE0": 0.85}, "below_conduction_band_in_HSE06_eV": 5.22}]}, "Li_i": {"stable_charges_in_HSE06": [1, -1], "charge_transition_levels": [{"transition": "(+1/-1)", "above_valence_band_eV": {"HSE06": 5.42, "PBE0": 5.82, "r2SCAN": 4.61, "r2SCAN_in_the_large_cell": 4.6}, "below_conduction_band_in_HSE06_eV": 0.27}], "levels_of_metastable_charges_between": [{"transition": "(+1/0)", "above_valence_band_eV": {"HSE06": 5.43, "PBE0": 5.83, "r2SCAN": 4.58, "r2SCAN_in_the_large_cell": 4.58}, "below_conduction_band_in_HSE06_eV": 0.26}, {"transition": "(0/-1)", "above_valence_band_eV": {"HSE06": 5.41, "PBE0": 5.81, "r2SCAN": 4.65, "r2SCAN_in_the_large_cell": 4.63}, "below_conduction_band_in_HSE06_eV": 0.28}]}}, "states": [{"method": "HSE06", "charge": 1, "stable_for_fermi_levels_eV": [0.0, 0.28], "net_spin_μB": 1, "structure": "One Li lies between the sites, with 5 O at 1.80 to 2.19 Å and 3 Hf at 2.44 to 2.81 Å. One Y lies on a 7-fold site of Hf, with 7 O at 2.15 to 2.34 Å. Those two atoms are 4.23 Å apart. Its largest moments, in μB, are 0.80 on O.", "energy_eV": {"HSE06": 11665.16}, "of_which_Kumagai_Oba_correction_eV": 0.046, "nearest_atoms": ["Li -1.68 -1.09 0.68", "Y 1.68 1.09 -0.68", "O -2.65 0.33 1.22", "O -2.07 -2.17 2.14", "O 0.03 -0.23 0.33", "O 3.60 2.04 -0.44", "O -2.15 -0.54 -1.38", "O -1.64 -3.00 -0.38", "O 1.02 2.55 -2.19", "O 2.51 0.31 1.25", "O 0.58 2.62 0.54", "O 2.99 -0.61 -1.43", "O 0.65 -0.11 -2.42", "Hf -0.35 -1.62 -1.28", "Hf -3.92 -1.17 1.97", "Hf -0.91 1.48 1.51", "O -0.26 -0.02 2.90", "O 0.71 -2.65 0.45", "Hf -0.87 -3.76 1.46"], "next_state_found": {"method": "HSE06", "higher_by_eV": {"HSE06": 0.05}, "net_spin_μB": 1, "structure": "One Li lies between the sites, with 5 O at 1.80 to 2.16 Å and 3 Hf at 2.43 to 2.84 Å. One Y lies on a 7-fold site of Hf, with 7 O at 2.16 to 2.40 Å. Those two atoms are 4.32 Å apart. Its largest moments, in μB, are 0.78 on O."}}, {"method": "HSE06", "charge": 0, "stable_for_fermi_levels_eV": [0.28, 5.61], "net_spin_μB": 0, "structure": "One Li lies between the sites, with 5 O at 1.80 to 2.17 Å and 3 Hf at 2.43 to 2.83 Å. One Y lies on a 7-fold site of Hf, with 7 O at 2.16 to 2.37 Å. Those two atoms are 4.27 Å apart.", "energy_eV": {"HSE06": 11665.444}, "of_which_Kumagai_Oba_correction_eV": 0, "nearest_atoms": ["Li -1.72 -1.06 0.69", "Y 1.72 1.06 -0.69", "O -2.67 0.37 1.25", "O -2.09 -2.13 2.16", "O 0.01 -0.20 0.37", "O -2.18 -0.51 -1.33", "O 3.56 2.14 -0.36", "O -1.66 -2.96 -0.35", "O 2.91 -0.59 -1.44", "O 1.01 2.57 -2.17", "O 2.48 0.36 1.31", "O 0.57 2.65 0.56", "O 0.57 -0.07 -2.40", "Hf -0.36 -1.59 -1.25", "Hf -3.94 -1.13 2.01", "Hf -0.92 1.52 1.53", "O -0.28 0.02 2.93", "O 0.70 -2.63 0.48", "Hf -0.89 -3.73 1.50"], "next_state_found": {"method": "HSE06", "higher_by_eV": {"HSE06": 0.03}, "net_spin_μB": 0, "structure": "One Y lies on a 7-fold site of Hf, with 7 O at 2.16 to 2.36 Å. One Li lies between the sites, with 5 O at 1.80 to 2.19 Å and 3 Hf at 2.43 to 2.84 Å. Those two atoms are 3.69 Å apart."}}, {"method": "HSE06", "charge": -1, "stable_for_fermi_levels_eV": null, "net_spin_μB": 1, "structure": "One Li lies between the sites, with 5 O at 1.83 to 2.12 Å and 2 Hf at 2.44 to 2.59 Å. One Y lies on a 7-fold site of Hf, with 7 O at 2.15 to 2.32 Å. Those two atoms are 2.95 Å apart. Its largest moments, in μB, are 0.28 on Hf.", "energy_eV": {"HSE06": 11671.051}, "of_which_Kumagai_Oba_correction_eV": 0.115}, {"method": "HSE06", "charge": -2, "stable_for_fermi_levels_eV": [5.61, 5.69], "net_spin_μB": 0, "structure": "One Li lies between the sites, with 4 O at 1.79 to 2.10 Å and 6 Hf at 2.55 to 2.81 Å. One Y lies on a 7-fold site of Hf, with 7 O at 2.17 to 2.34 Å. Those two atoms are 3.52 Å apart.", "energy_eV": {"HSE06": 11676.655}, "of_which_Kumagai_Oba_correction_eV": 0.411, "nearest_atoms": ["Li 1.01 -0.99 1.05", "Y -1.01 0.99 -1.05", "O -0.24 0.29 0.96", "O 0.14 -2.30 1.93", "O 2.01 -0.10 2.50", "O 2.51 -0.05 -0.08", "O 0.77 2.17 -0.68", "O 0.20 -0.67 -1.75", "O -1.73 2.51 -2.53", "O -2.68 -0.19 0.02", "O -2.19 -0.13 -2.73", "O -2.18 2.60 0.19", "Hf 1.47 1.52 1.14", "Hf -1.55 -1.18 1.62", "Hf 3.60 -1.26 1.51", "Hf 1.51 -3.66 1.04", "Hf 1.94 -1.66 -1.43", "Hf 0.97 -1.64 3.78", "O 2.57 -2.72 2.80", "O 0.78 -3.26 -0.86"], "next_state_found": {"method": "HSE06", "higher_by_eV": {"HSE06": 0.14}, "net_spin_μB": 0, "structure": "One Li lies between the sites, with 5 O at 1.84 to 2.09 Å and 2 Hf at 2.47 to 2.61 Å. One Y lies on a 7-fold site of Hf, with 7 O at 2.16 to 2.33 Å. Those two atoms are 2.96 Å apart."}}, {"method": "HSE06", "charge": -4, "stable_for_fermi_levels_eV": null, "net_spin_μB": 0, "structure": "One Li lies between the sites, with 4 O at 1.81 to 2.08 Å, 5 Hf at 2.59 to 2.80 Å and 1 Y at 2.81 Å. One Y lies on a 7-fold site of Hf, with 7 O at 2.16 to 2.34 Å and 1 Li at 2.81 Å. Those two atoms are 2.81 Å apart.", "energy_eV": {"HSE06": 11688.651}, "of_which_Kumagai_Oba_correction_eV": 1.406}], "search": {"charges_tried": [-6, -5, -4, -3, -2, -1, 0, 1, 2], "r2SCAN_relaxations_in_the_small_cell": 475, "r2SCAN_relaxations_in_the_main_cell": 36, "HSE06_relaxations": 31}, "host_crystal": {"lattice": "relaxed in r²SCAN", "primitive_cell_Å": ["5.1140 0.0000 -0.0063", "0.0000 5.1815 0.0000", "-0.8642 0.0000 5.2243"], "atoms_Å": ["Hf 0.8923 0.2168 1.5230", "Hf 3.3574 4.9648 3.6950", "Hf 3.7896 2.8075 1.0828", "Hf 0.4602 2.3740 4.1351", "O -0.1845 3.8465 2.7241", "O 4.4343 1.3350 2.4938", "O 4.0022 1.2557 5.1060", "O 0.2476 3.9258 0.1120", "O 1.6318 0.8613 3.4243", "O 2.6180 4.3202 1.7937", "O 2.1859 3.4521 4.4058", "O 2.0639 1.7294 0.8121"], "static_permittivity_in_r2SCAN_xx_yy_zz": [19.8, 18.3, 15.0], "supercells": {"small": {"atoms": 96, "nearest_image_Å": 10.6}, "main": {"atoms": 144, "nearest_image_Å": 12.4, "matrix": [[-1, 2, -1], [1, 2, 1], [2, -1, -1]], "k_point": [0.23, -0.23, -0.208]}, "large": {"atoms": 288, "nearest_image_Å": 15.9}}}, "notes_on_the_results": {"notes_with_values_in_HSE06_unless_they_name_another_method": ["Y_Hf–Li_i(-2) has more electrons than such parts usually hold, near the conduction band, so some may be the host's own.", "Y_Hf–Li_i(+2) has a state in which atoms of the host have joined or left their sites to take the further holes, which isn't counted. It would lie under the less positive charges for a Fermi level below 0.59 eV.", "Y_Hf(+1) has a state in which atoms of the host have joined or left their sites to take the further holes, which isn't counted. It would lie under the less positive charges for a Fermi level below 0.79 eV. The state that is given lies 0.87 eV above it.", "Y_Hf(+2) has a state in which atoms of the host have joined or left their sites to take the further holes, which isn't counted. It would lie under the less positive charges for a Fermi level below 0.56 eV.", "Li_i(-1) has more electrons than such parts usually hold, near the conduction band, so some may be the host's own.", "In HSE06 the host traps a hole by itself, 0.10 eV from the band's edge, so a further one that a defect holds no more than 0.05 eV deeper isn't counted."]}, "run_times": ["search of many r²SCAN relaxations, four at a time, in the small cell, 12 runs (96 to 97 atoms): 1,693 to 3,645 s each on 16 vCPUs (AMD EPYC, Intel Xeon).", "r²SCAN relaxation, in the main cell, 37 runs: 79 to 506 s each on 8 vCPUs (AMD EPYC, Intel Xeon).", "HSE06 band edges, in the primitive cell (12 atoms): 17 s on 32 vCPUs (AMD EPYC).", "r²SCAN band edges, in the primitive cell, 2 runs (12 atoms): 8 to 42 s each on 32 vCPUs (AMD EPYC).", "HSE06 relaxation, in the main cell, 32 runs: 7 to 44 s each on one H100.", "r²SCAN relaxation, in the large cell: 94 s on 32 vCPUs (AMD EPYC).", "r²SCAN relaxation, in the large cell, 3 runs: 7 to 13 s each on one H100.", "PBE0 relaxation, in the main cell, 6 runs: 6 to 17 s each on one H100.", "PBE0 band edges, in the primitive cell (12 atoms): 15 s on 32 vCPUs (AMD EPYC)."]}